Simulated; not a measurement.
{"formula": "CoAgZn6", "space_group": "P4/mmm", "property": "electric field gradients and quadrupole couplings", "method": {"name": "r²SCAN", "program": "dft", "known_error": "In our tests on 74 crystals, none a known magnet or with a U, 83 quadrupole couplings lay typically 10% from the measured ones, but small ones can be far off, and in four salts with nearly degenerate d orbitals Fe's Mössbauer splittings were mostly 1.6 to 3 times too large."}, "notes": ["The gradients are for atoms at rest. Vzz is the tensor's principal value of largest size. A coupling is the size of eQVzz/h, for the isotope's tabulated quadrupole moment Q (Stone, IAEA, INDC(NDS)-0833, 2021). A site's number counts its element's sites in the structure's order.", "The gradients are those of the magnetic state, whose order, uneven filling of the orbitals or slight distortion can give a site a gradient or an asymmetry that the structure's symmetry forbids. Where it makes a site's atoms differ, the largest is given. An NQR line leaves out the hyperfine field of that order, which would split it.", "The remaining notes are on the crystal's structure and ground state.", "r²SCAN puts the magnetic metals Cr, Fe and Co too low in energy beside many of their compounds, so one that has been made can seem unstable, most of all where that element is among its competing phases.", "r²SCAN can give a metal moments that are too large, or that the real one lacks, and can choose the wrong order."], "caution": "Some of these results are doubtful; see the notes after them.", "values": {"sites": {"Co": {"Vzz_1e21_V_per_m2": -7.01, "asymmetry": 0.0, "Vzz_axis": "along c", "isotope": "59Co", "quadrupole_coupling_size_MHz": 71.2, "highest_NQR_line_MHz": 15.3}, "Ag": {"Vzz_1e21_V_per_m2": 1.01, "asymmetry": 0.0}, "Zn1": {"Vzz_1e21_V_per_m2": 2.11, "asymmetry": 0.0, "isotope": "67Zn", "quadrupole_coupling_size_MHz": 6.21, "highest_NQR_line_MHz": 1.86}, "Zn2": {"Vzz_1e21_V_per_m2": -0.21, "asymmetry": 0.0, "isotope": "67Zn", "quadrupole_coupling_size_MHz": 0.605, "highest_NQR_line_MHz": 0.181}, "Zn3": {"Vzz_1e21_V_per_m2": 1.49, "asymmetry": 0.05, "isotope": "67Zn", "quadrupole_coupling_size_MHz": 4.39, "highest_NQR_line_MHz": 1.32}}}, "structure": {"cell": {"a": 3.747, "c": 7.844}, "sites": [["Co", "1a", 0, 0, 0], ["Ag", "1b", 0, 0, 0.5], ["Zn", "1c", 0.5, 0.5, 0], ["Zn", "1d", 0.5, 0.5, 0.5], ["Zn", "4i", 0, 0.5, 0.2368]], "relaxed_in": "r²SCAN", "starting_structure": "a calculated one from the Alexandria database"}, "ground_state": {"method": "r²SCAN", "program": "dft", "energy_above_hull_meV_per_atom": 60, "magnetic_order": "ferromagnetic"}, "notes_on_the_results": {"notes": ["By Löwdin's projections, Co's d orbitals hold 8.05 electrons, and dxy + dx²−y² − (dxz + dyz)/2 − dz² is −0.24, with z along the axis of Vzz. These counts move charge from anions to cations, so they compare only between sites with like neighbours, and to about 0.03 electron. A positive imbalance makes Vzz more positive, but uneven p orbitals, which aren't counted, often outweigh it.", "At Ag, Zn1, Zn2 and Zn3, a coarser mesh of k-points may change the gradient by up to a quarter, or by 0.04 × 10²¹ V/m² where it is small."]}, "run_times": {"this_property": ["r²SCAN single point with electric field gradients, 2 runs (8 atoms, spin-polarised): 65 s (1,690 k-points) and 2.4 min (3,388 k-points) on 16 vCPUs (Intel Xeon).", "r²SCAN single point (8 atoms, 784 k-points, spin-polarised): 2.0 min on 16 vCPUs (Intel Xeon).", "Together these used 88 vCPU-minutes."]}}